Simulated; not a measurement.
{"material": "amorphous Si₆₂B₃₈ oxynitride with 30% N", "nominal_atomic_percent": {"B": 14.76, "N": 18.34, "O": 42.8, "Si": 24.09}, "how_its_cells_were_made": "The learned potential PET-MAD-S 1.6 cooled 6 melts of about 102 atoms (starting temperature 4200 to 4400 K) at 110 to 120 K/ps, with its pressure corrected to DFT's, to 45% of their starting temperature, and then to 300 K in a few ps. VASP, in r²SCAN+rVV10 without spin, then relaxed each glass's atoms and volume at 0 K. Springs kept the hot anions from pairing. So fast a quench leaves more disorder than a real glass has, and the composition may really crystallise or unmix.", "caution": "Some of these results are doubtful; see the notes after them.", "cell": "Number 3 of 6. One cell's values scatter about the glass's.", "atoms_in_the_cell": {"B": 15, "N": 19, "O": 44, "Si": 25}, "structure": {"method": "A learned potential's quench, last relaxed in r²SCAN+rVV10 by our DFT code.", "cubic_cell_side_angstrom": 10.697, "positions_angstrom": {"B": [[8.92, 4.68, 3.73], [9.08, 8.63, 2.55], [3.14, 3.71, 8.98], [6.69, 10.65, 9.22], [10.37, 9.71, 4.32], [8.0, 2.33, 0.12], [3.9, 2.13, 0.03], [5.39, 1.87, 6.24], [9.74, 6.06, 2.58], [4.87, 8.05, 0.53], [0.04, 4.41, 0.93], [10.34, 9.18, 8.1], [8.2, 4.95, 7.54], [10.01, 3.06, 9.63], [1.51, 9.07, 2.65]], "N": [[4.77, 8.96, 7.4], [8.9, 5.95, 6.78], [4.71, 7.69, 9.91], [2.51, 3.8, 7.64], [4.93, 8.63, 1.66], [7.95, 5.65, 8.9], [6.47, 2.15, 5.32], [9.89, 10.58, 8.01], [7.3, 0.45, 3.34], [9.03, 2.04, 9.81], [9.11, 9.15, 3.97], [4.29, 6.73, 3.51], [9.92, 4.34, 10.42], [7.34, 3.63, 0.21], [9.88, 5.66, 4.12], [1.01, 8.78, 7.88], [2.82, 9.63, 9.76], [2.57, 7.0, 8.48], [0.21, 5.62, 1.67]], "O": [[3.48, 4.05, 2.9], [7.18, 7.91, 7.68], [3.75, 4.8, 9.57], [0.73, 9.82, 3.45], [6.77, 9.84, 5.7], [5.59, 7.1, 5.67], [1.9, 1.81, 2.92], [9.89, 1.32, 2.35], [9.52, 8.17, 8.57], [8.65, 4.99, 2.41], [2.9, 6.06, 1.25], [0.66, 3.23, 1.23], [5.41, 10.4, 9.58], [0.27, 2.99, 8.71], [3.67, 0.95, 0.65], [2.41, 9.64, 1.81], [5.4, 5.2, 1.53], [9.03, 1.64, 6.17], [4.52, 9.32, 4.48], [0.91, 1.7, 6.64], [7.11, 0.9, 8.29], [8.47, 3.64, 4.5], [6.48, 3.04, 2.69], [4.9, 2.87, 0.51], [3.94, 5.05, 5.63], [1.08, 0.71, 0.58], [2.95, 7.49, 5.85], [7.64, 1.33, 0.95], [3.13, 2.52, 9.66], [4.71, 0.69, 6.27], [4.88, 2.92, 6.96], [2.92, 2.79, 5.13], [10.59, 10.25, 5.54], [7.84, 3.71, 7.18], [6.71, 8.39, 3.53], [4.55, 1.61, 3.47], [5.15, 6.17, 7.92], [7.83, 10.12, 9.81], [1.39, 7.72, 2.68], [1.15, 7.69, 0.02], [8.85, 9.65, 1.63], [0.62, 6.75, 6.21], [0.14, 4.19, 6.28], [9.28, 7.37, 2.18]], "Si": [[8.51, 7.07, 8.02], [5.1, 8.29, 3.27], [6.18, 1.77, 3.65], [1.41, 6.75, 1.37], [3.58, 3.66, 6.33], [5.71, 7.51, 7.22], [4.11, 6.57, 5.18], [1.81, 8.28, 9.36], [4.01, 6.32, 9.05], [6.01, 3.71, 1.3], [0.69, 1.73, 1.82], [2.49, 10.57, 0.49], [8.48, 0.49, 2.07], [3.99, 5.51, 2.33], [8.64, 0.57, 8.93], [1.79, 7.48, 7.0], [10.26, 5.64, 5.75], [4.38, 9.27, 9.07], [10.32, 0.74, 6.56], [5.13, 9.86, 5.92], [7.47, 9.64, 4.24], [7.97, 2.81, 5.79], [3.21, 2.56, 3.55], [8.34, 4.78, 10.24], [0.96, 3.2, 7.27]]}}, "density": {"method": "The volume that VASP's r²SCAN+rVV10 gave after the learned potential's quench.", "known_error": "It was 4% from the measured density (root mean square) in 45 oxide glasses and dense films.", "g_per_cm3": 2.49}, "thermal_conductivity": {"method": "Calculated by the harmonic theory of Allen and Feldman, in r²SCAN+rVV10 without spin, by our plane-wave PAW DFT code. That relaxed the cell's atoms again at its volume, to 0.003 eV/Å, and found its force constants by perturbation theory, at 500 eV and Γ. They were interpolated to 4×4×4 wavevectors, with the long-ranged forces of the Born charges. A mode's diffusivity sums its couplings to the others by the heat flux, and we gave that sum's delta function a Gaussian's standard deviation of 1.8 meV, which is four spacings of the lower half of the modes. The modes have Bose–Einstein statistics, and the structure is frozen at every temperature. Anharmonicity, the long free paths of sound waves, any electrons' heat and a film's interfaces are left out.", "known_error": "It usually reads low, and it failed its check on films. For about 55 bulk oxide glasses at room temperature, it gave a median 0.8 of the measured value, and 0.65 to 1.1 for eight in ten. About a quarter of those were measured as diffusivities, which we multiplied by our own heat capacities. For 19 oxide and nitride films the median was 0.8 too, but that range was 0.5 to 1.6, and it predicted the changes between one laboratory's films no better than assuming none. In–Zn and In–Ga–Zn oxides read 0.45 to 0.75, and no oxide of Hf or Zr could be checked. Other temperatures are nearly unchecked, and the cold values can be much lower still, as Si₃N₄'s was at 100 K.", "at_300_k_w_per_m_k": 0.964, "along_x_y_and_z_at_300_k_w_per_m_k": [0.933, 1.05, 0.912], "by_temperature_w_per_m_k": {"100 K": 0.412, "150 K": 0.612, "200 K": 0.763, "250 K": 0.876, "300 K": 0.964, "400 K": 1.09, "500 K": 1.17, "600 K": 1.22}}, "dielectric_response": {"method": "Perturbation theory in r²SCAN+rVV10 by our DFT code, on a shifted 2×2×2 mesh, with the ions' part from the harmonic modes at Γ. One soft mode can dominate that part in a cell.", "known_error": "These weren't themselves checked against measurements. In 356 oxide cells both constants were a median 2% above those of a method in VASP, whose static constant erred by about 25% against measured oxides. That one was 1.6 to 1.8 times too high for five of nine films with much La or Zr, and only 0.4 to 0.6 of the four highest measured constants, those of Nb₂O₅, SrTa₂O₆, LaLuO₃ and a bismuth borate.", "electronic_dielectric_constant": 2.75, "static_dielectric_constant": 5.07, "mean_born_charges_e": {"B": 2.17, "N": -2.04, "O": -1.74, "Si": 3.31}}, "notes_on_the_results": {"caution": ["In this cell, as last relaxed in r²SCAN+rVV10 by our DFT code, boron has only two neighbours within 2 Å at 1 of 15 sites. The learned potential's fast quench often leaves such atoms, which a real glass needn't have. In r²SCAN+rVV10, cells with them typically have a harmonic mode at 1,800 to 2,100 cm⁻¹, which cells without them lack."]}, "run_times": ["r²SCAN+rVV10 relaxation, perturbation theory with a field and Allen–Feldman sums in our DFT code (103 atoms): 346 s on 16 vCPUs (AMD EPYC)."]}